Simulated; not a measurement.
{"formula": "Ho3Os4Si13", "space_group": "Pm-3n", "property": "electric field gradients and quadrupole couplings", "method": {"name": "r²SCAN", "program": "our DFT code", "known_error": "These runs use's own PAW data, which differ from the ground state's."}, "notes": ["The gradients are for atoms at rest. Vzz is the tensor's principal value of largest size. A coupling is the size of eQVzz/h, for the isotope's tabulated quadrupole moment Q (Stone, IAEA, INDC(NDS)-0833, 2021). A site's number counts its element's sites in the structure's order.", "Spin–orbit coupling is left out, which can move the gradients at and beside Os. In our tests it moved some heavy elements' by next to nothing, and Bi's in Bi₂Se₃ by over half.", "We haven't compared a gradient at Os with measurement, so the known error doesn't cover it.", "In our tests on five metals of lanthanides with 4f in the core, each relaxed in both codes, our DFT code's and VASP's gradients at atoms other than the lanthanide and Pt differed by up to a quarter, and small ones and their asymmetries by more.", "Any hyperfine field from the 4f moments of Ho is left out.", "The remaining notes are on the crystal's structure and ground state.", "Ho is calculated as trivalent, with its 4f electrons held in the core, so their moment and levels are left out. Its PAW file is pslibrary's, regenerated with an added f projector that was set by agreement with VASP.", "The ground state's values with spin–orbit coupling are our DFT code's without it, plus the changes that VASP finds in r²SCAN, since our DFT code can't add it with our PAW files that hold 4f electrons in the core."], "structure": {"cell": {"a": 8.76}, "sites": [["Ho", "6c", 0.25, 0, 0.5], ["Os", "8e", 0.25, 0.25, 0.25], ["Si", "2a", 0, 0, 0], ["Si", "24k", 0, 0.138, 0.2785]], "relaxed_in": "r²SCAN", "starting_structure": "a calculated one from the Materials Project"}, "values": {"sites": {"Ho": {"Vzz_1e21_V_per_m2": null}, "Os": {"Vzz_1e21_V_per_m2": -1.4, "asymmetry": 0.0, "Vzz_axis": "along ⟨111⟩", "isotope": "189Os", "quadrupole_coupling_size_MHz": 29.0, "highest_NQR_line_MHz": 14.5}, "Si1": {"Vzz_1e21_V_per_m2": 0.0}, "Si2": {"Vzz_1e21_V_per_m2": 7.49, "asymmetry": 0.64}}}, "ground_state": {"method": "r²SCAN", "program": "our DFT code", "energy_above_hull_meV_per_atom": 125, "magnetic_order_without_4f_moments": "none"}, "notes_on_the_results": {"notes": ["In 10²¹ V/m², Vzz comes out as +25.8 (asymmetry 0.00) at Ho. That isn't given as a value, since the 4f electrons are frozen as a round shell, which leaves out their own gradient.", "Among the atoms of Os, Vzz lies along 4 different directions.", "By Löwdin's projections in our DFT code, Os's d orbitals hold 7.30 electrons, and dxy + dx²−y² − (dxz + dyz)/2 − dz² is +0.12, with z along the axis of Vzz. These counts move charge from anions to cations, so they compare only between sites with like neighbours, and to about 0.03 electron. A positive imbalance makes Vzz more positive, but uneven p orbitals, which aren't counted, often outweigh it.", "At Si2, a coarser mesh of k-points may change the gradient by up to a quarter, or by 0.04 × 10²¹ V/m² where it is small."]}, "run_times": {"this_property": ["Our DFT code, r²SCAN single point with electric field gradients (40 atoms, 256 k-points): 2.5 min on 4 vCPUs (Intel Xeon).", "Our DFT code, r²SCAN single point with electric field gradients on a coarser k-mesh as a check (40 atoms, 5×5×5 k-mesh): 51 s on 4 vCPUs (Intel Xeon).", "Our DFT code, r²SCAN single point (40 atoms, 128 k-points): 19 s on 16 vCPUs (AMD EPYC).", "Together these used 18 vCPU-minutes."]}}